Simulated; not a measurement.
{"formula": "HfAu", "space_group": "P4/nmm", "property": "shifts of the vibrations at Γ with pressure", "method": {"name": "harmonic modes at Γ, from force constants by perturbation theory in r²SCAN, in cells with 2% less and more volume, with the shape and atoms relaxed", "program": "The DFT code, with our own scripts for the modes and their slopes", "known_error": "In our only test on a metal, Sb, the slope was nearly twice the measured one, while in 14 insulators without moments, half of 62 measured slopes, all under 10 cm⁻¹ per GPa, were met within 0.4."}, "notes": ["A Grüneisen parameter is −d ln ν/d ln V, and a slope is that times the frequency over the bulk modulus, both at zero pressure and 0 K.", "In our tests, two codes' Grüneisen parameters differed by up to 0.15 for lines above 170 cm⁻¹, and mostly by up to 0.4 for those from 90 to 150, and none under 90 was compared. For a line near 90 cm⁻¹ that pressure softens fast, they were −5.9 and −4.4.", "In our tests on 20 non-magnetic metals in r²SCAN, 1.5 times the k-points along each axis changed the highest line's Grüneisen parameter by 3% or less in 18, and by 10 and 14% in the other two.", "The k-points can move a metal's low modes far: in our tests a denser mesh raised one by half in one metal, and made a large imaginary one real in another.", "The values leave out spin–orbit coupling."], "caution": "Some of these results are doubtful; see the notes after them.", "values": {"highest_mode_slope_cm-1_per_GPa": 1.6, "highest_mode_gruneisen_parameter": 1.4, "least_gruneisen_parameter_of_modes_from_50_cm-1": 1.4, "modes": [{"frequency_cm-1": 94, "symmetry": "Eg", "allowed_in": "Raman", "gruneisen_parameter": 2.5, "slope_cm-1_per_GPa": 1.5, "kinetic_energy_and_motion": "Au 86%"}, {"frequency_cm-1": 112, "symmetry": "A1g", "allowed_in": "Raman", "gruneisen_parameter": 2.2, "slope_cm-1_per_GPa": 1.7, "kinetic_energy_and_motion": "Au 97%"}, {"frequency_cm-1": 112, "symmetry": "Eu", "allowed_in": "infrared", "gruneisen_parameter": 1.9, "slope_cm-1_per_GPa": 1.4, "kinetic_energy_and_motion": "Hf 52%, Au 48%"}, {"frequency_cm-1": 131, "symmetry": "A2u", "allowed_in": "infrared", "gruneisen_parameter": 1.8, "slope_cm-1_per_GPa": 1.5, "kinetic_energy_and_motion": "Hf 52%, Au 48%"}, {"frequency_cm-1": 145, "symmetry": "Eg", "allowed_in": "Raman", "gruneisen_parameter": 2.0, "slope_cm-1_per_GPa": 1.9, "kinetic_energy_and_motion": "Hf 86%"}, {"frequency_cm-1": 161, "symmetry": "A1g", "allowed_in": "Raman", "gruneisen_parameter": 1.4, "slope_cm-1_per_GPa": 1.6, "kinetic_energy_and_motion": "Hf 97%"}], "bulk_modulus_GPa": 152, "percent_change_of_axes_for_1_percent_of_volume": {"a": 0.34, "c": 0.33}}, "structure": {"origin_choice": 2, "cell": {"a": 3.491, "c": 6.33}, "sites": [["Hf", "2c", 0.25, 0.25, 0.1485], ["Au", "2c", 0.25, 0.25, 0.6278]], "relaxed_in": "r²SCAN", "starting_structure": "a calculated one from the Materials Project"}, "ground_state": {"method": "r²SCAN", "program": "dft", "energy_above_hull_meV_per_atom": 0, "magnetic_order": "none"}, "notes_on_the_results": {"notes": ["If it's really a metal, free electrons largely hide the infrared lines.", "A separate calculation of its harmonic spectrum, by frozen waves, found no imaginary mode at its own wavevectors."]}, "run_times": {"this_property": ["r²SCAN relaxation in a fixed cell, 7 runs (4 atoms, 2,744 k-points): from 6 s (1 step) to 22 s (2 steps) on 16 vCPUs, summing to 92 s.", "r²SCAN DFPT Γ-point phonons with their ground state, 3 runs (4 atoms, 2,700 k-points): 2.4 to 5.8 min each on 16 vCPUs, summing to 11 min.", "Together these used 3.2 vCPU-hours."]}}